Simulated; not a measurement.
{"formula": "K3PrTm2Te6", "space_group": "C2/m", "property": "Bader charges", "method": {"name": "r²SCAN+rVV10, with Bader's analysis of the density", "program": "our DFT code", "known_error": "In our tests on ten compounds of lanthanides with 4f in the core, our DFT code's charge on the lanthanide was 0.03 to 0.08 e higher than VASP's, and no other element's differed by more."}, "notes": ["A Bader charge is not an oxidation state: in a salt it's usually smaller, and in an alloy it also counts how the atoms share the space.", "Our own script averages the atoms' charges, and gives any maximum of the density on a bond between two like atoms of a non-metal or metalloid to those atoms.", "The values leave out spin–orbit coupling.", "The remaining notes are on the crystal's structure and ground state.", "Pr and Tm are calculated as trivalent, with their 4f electrons held in the core, so those moments and levels are left out. Their PAW files are pslibrary's, regenerated with an added f projector that was set by agreement with VASP.", "Tm's empty 4f level may really lie below the conduction band, and narrow the gap.", "The gap in r²SCAN+rVV10 is typically 20 to 30% too narrow, by our tests.", "With spin–orbit coupling a gap in r²SCAN+rVV10 is usually too narrow, so it needn't be nearer the real one than the gap without.", "The ground state's values with spin–orbit coupling are our DFT code's without it, plus the changes that VASP finds in r²SCAN, since our DFT code can't add it with our PAW files that hold 4f electrons in the core."], "caution": "The crystal's structure or ground state is in some doubt; see the notes after the results.", "structure": {"cell": {"a": 7.753, "b": 13.433, "c": 8.506, "beta": 107.73}, "sites": [["K", "2a", 0, 0, 0], ["K", "4g", 0, 0.3375, 0], ["Pr", "2d", 0, 0.5, 0.5], ["Tm", "4h", 0, 0.1673, 0.5], ["Te", "4i", 0.2244, 0, 0.711], ["Te", "8j", 0.2439, 0.3271, 0.7127]], "relaxed_in": "r²SCAN+rVV10", "starting_structure": "a calculated one from the Alexandria database"}, "values": {"mean_charges_e": {"K": 0.79, "Pr": 1.79, "Tm": 1.82, "Te": -1.3}, "mean_basin_volumes_Å3": {"K": 22.3, "Pr": 22.0, "Tm": 16.8, "Te": 49.9}}, "ground_state": {"method": "r²SCAN+rVV10", "program": "our DFT code", "energy_above_hull_meV_per_atom": 5, "magnetic_order_without_4f_moments": "none"}, "notes_on_the_results": {"notes": ["The remaining notes are on the crystal's structure and ground state.", "The ground state's band edges weren't searched for again with spin–orbit coupling, so its gap with that may be too wide."]}, "run_times": {"this_property": ["Our DFT code, r²SCAN+rVV10 single point with Bader charges (12 atoms, 100 k-points): 21 s on 16 vCPUs (Intel Xeon)."]}}